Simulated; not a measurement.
{"property": "core-level binding energies and their shifts (XPS)", "surface": "bare monoclinic ZrO₂(-111)", "species": "XeF2 (xenon difluoride), adsorbed whole. 1 of its F is bonded to 1 Zr of the surface.", "structure_from": "r²SCAN+rVV10 in our DFT code relaxed it, after a search with a learned potential. It's the lowest structure found in which the adsorbate stays whole, but the search also met a lower product of a reaction. In that functional it lies at -0.90 eV from the clean slab and the free adsorbate.", "series": ["Core levels after adsorption of fluorinating gases on bare monoclinic ZrO₂(-111), changing the gas", "Core levels after adsorption of XeF2 on bare oxides, changing the oxide", "Core levels after adsorption of XeF2 on monoclinic ZrO₂(-111), changing how the surface is ended"], "slab": "The slab was cut from the bulk crystal, with 3 trilayers, of which the lowest is held. Its back is bare and relaxed. Here its cell has 72 O, 36 Zr, Xe and 2 F in all, on 1.33 nm², which makes 0.75 of the added species per nm².", "definition": "A binding energy is the energy that takes one electron out of that atom's core shell, with the other electrons relaxed and the nuclei held, as in the main line of an X-ray photoelectron spectrum (XPS). It counts from the clean face's vacuum level, with the substrate's own lines held where they are on the clean face, as spectra are aligned in practice. A measured spectrum counts from the sample's Fermi level, and so lies several eV lower, so it's the distances between the lines here, the substrate's included, that compare with one. A shift is this line less the other, so that a positive one is a higher binding energy. Its initial-state part is the change in the depth of the shell's Kohn–Sham level without a hole, and its final-state part is the rest, which is negative where the hole is better screened. Satellites, multiplets and vibrations are left out.", "method": "Plane-wave PAW DFT in VASP 6.6.1, in r²SCAN, HSE06 and PBEsol, all on that one structure, with a cutoff of 450 eV, real-space projectors, Gaussian smearing of 0.05 eV, the Γ point, and the Coulomb kernel cut off across the vacuum. The PAW files are O, Zr_sv, Xe_GW and F. Each energy is the difference of two self-consistent total energies, with and without the hole (ΔSCF). The hole is spherical and has no spin, and the rest of the core is frozen. The runs have no spin. The electron leaves the slab. Our own classical correction turns the thin slab, with a hole in every cell, into a thick solid with one hole. It treats the hole as a charge in a layered dielectric (after Komsa and Pasquarello, Phys. Rev. Lett. 110, 095505, 2013), whose permittivity is the slab's own answer to a field in r²SCAN. With a hole the bands' fillings are held, with few or no empty bands, so VASP's warnings of too few bands and of their order are expected. The energy is minimised until a step gains under 3 meV, or for at most 16 steps (twice, if those still gain over 30), in PBEsol from the ground state's orbitals, and then in each other functional from the last one's. That aims at the state which grows out of the ground state, though where the hole pulls an empty level down, electrons can drift into it. Charges are Bader's, from critic2, and count the hole's own. They're only a rough guide to a shift, since a hole makes its atom's basin swell, and the border between two atoms of one element moves easily. So a species' gain of Bader electrons overstates what the hole draws from the slab, most of all where its atom is bonded to the surface. A bond here is a distance within about 0.4 Å of the sum of two covalent radii.", "scale": "The calculation gives only differences, so each functional is made to match one measured line of each element, which no shift depends on: F 1s at 694.31 eV in HF gas (as given by Beach, 1985); Xe 3d5/2 at 676.7 eV in Xe gas (as given by Schippers et al., 2014); Zr 3d5/2 at 178.8 eV from the Fermi level in zirconium (as given by the X-Ray Data Booklet), with HSE06 made to match r²SCAN on ZrCl4 gas instead; O 1s at 539.9 eV in H2O gas (as given by Ozaki et al., 2016). ", "known_errors": "Our lab check was on OH, water and small molecules on oxides, half of them on TiO₂. r²SCAN missed 14 measured shifts between two lines of one element in one sample by 0.30 eV on average, or 11% of their mean size (HSE06 by 0.31 eV and PBEsol by 0.29 eV), and by 1.1 at most, and had the right sign in 14 of the 14 of 0.2 eV or more. It missed 4 distances between lines of unlike elements by 0.34 eV on average, or 0.16% (HSE06 by 0.26 eV and PBEsol by 0.53 eV), and by 0.5 at most. That met our own marks. It had no case like this one, with such a species on this sort of substrate, so these values' errors may be larger. A transition metal's own line in a compound is less sure: r²SCAN missed 6 measured shifts of Ti, Cr, Fe and Co between gases by 0.45 eV on average, or 18% (HSE06 by 0.30 eV). The scale of Zr is set in a metallic crystal, and carries over to other materials less well. On such scales r²SCAN's binding energies of gases were off from measurements by -0.1 to +0.1 eV for Sn, -1.2 to -0.3 eV for Ti, -1.1 to -0.3 eV for Cr, +0.3 to +0.4 eV for Fe and +0.2 to +0.9 eV for Co (at most 0.3%), and no other element was tested. A distance between such a line and another element's has that error too, and shifts between like compounds should be surer. On the molecules by which we chose the PAW files, r²SCAN's shifts differed on average from those of all-electron PySCF, whose whole core relaxes, by 0.03 eV for F (3%; 8 molecules; 0.01 eV in the final-state part alone), 0.04 eV for Xe (1%; 2 molecules; 0.05 eV in the final-state part alone), 0.05 eV for Zr (2%; 4 molecules; 0.05 eV in the final-state part alone) and 0.03 eV for O (2%; 8 molecules; 0.05 eV in the final-state part alone). In tests on a few insulators and semiconductors, a line moved by 0.03 eV on average and 0.16 at most with the holes twice as far apart, at the same coverage (21 holes, in PBEsol); by 0.03 eV on average and 0.10 at most with a thicker slab (9 holes, in PBEsol); by 0.01 eV on average and 0.08 at most with a finer k-mesh (15 holes, in PBEsol); by 0.03 eV on average and 0.13 at most with a cutoff of 600 eV and exact projectors (9 holes, in r²SCAN). Between our thin slabs of one compound, the distance of the substrate's own lines from each other varies by up to about 0.4 eV (0.7 in SrTiO₃). No shift of a surface species from a free molecule was checked against measurements, and such a one also has the error of the face's vacuum level. The lines are for this coverage, and include the field of the species in the other cells. In three PBEsol tests outside metals, a quarter of the coverage moved a line by 0.14 to 0.37 eV, or 14 to 27% of the species' change to the vacuum level. A line also depends on its structure: bonds 0.02 Å shorter moved one molecule's Hf 4f by 0.22 eV.", "substrate": {"about": "Its own lines are of a hole on one atom near the clean slab's middle, which is only 4 Å under its outermost atoms, moved by their initial-state shifts to the mean of that element's atoms there.", "binding_energy_eV": {"Zr 3d5/2": {"r²SCAN": 186.73, "HSE06": 186.76, "PBEsol": 186.43}, "O 1s": {"r²SCAN": 535.15, "HSE06": 535.18, "PBEsol": 535.34}}, "standard_deviation_of_those_atoms'_levels_in_r²SCAN_eV": {"Zr": 0.09, "O": 0.29}, "electronic_permittivity_in_the_slab's_middle_in_r²SCAN": 4.9, "change_of_the_vacuum_level_from_the_clean_face's_in_r²SCAN_eV": -0.29}, "lines": [{"line": "F 1s", "atom": "F1", "which_is": "F in XeF2, bonded to Xe, and to Zr of the surface", "atoms_like_it_with_itself": 1, "bond_lengths_ang": {"Xe": [2.09], "surface Zr": [2.29]}, "height_over_the_clean_face's_outermost_heavy_atom_ang": 1.2, "doubt": "Its energy was slow to settle, probably as electrons drifted into a level that the hole pulls down. So every functional's value may include some or all of that transfer, and a measured line may be split, or lie higher. ", "binding_energy_eV": {"r²SCAN": 690.38, "HSE06": 690.46, "PBEsol": 690.42}, "shifts": [{"from": "free XeF2's F bonded to Xe", "eV": {"r²SCAN": -0.96, "HSE06": -0.76, "PBEsol": -1.04}, "initial-state_part_in_r²SCAN_eV": 0.93, "final-state_part_in_r²SCAN_eV": -1.89}], "in_r²SCAN": {"bader_charge_without_and_with_the_hole_e": [-0.66, -0.02], "species'_gain_of_bader_electrons_with_the_hole": 0.35, "correction_for_the_hole's_images_already_included_eV": 2.42}}, {"line": "Xe 3d5/2", "atom": "Xe2", "which_is": "Xe in XeF2, bonded to 2 F", "atoms_like_it_with_itself": 1, "bond_lengths_ang": {"F": [1.96, 2.09]}, "height_over_the_clean_face's_outermost_heavy_atom_ang": 2.1, "binding_energy_eV": {"r²SCAN": null, "HSE06": null, "PBEsol": null}}, {"line": "F 1s", "atom": "F3", "which_is": "F in XeF2, bonded to Xe", "atoms_like_it_with_itself": 1, "bond_lengths_ang": {"Xe": [1.96]}, "height_over_the_clean_face's_outermost_heavy_atom_ang": 3.1, "rerun": "So r²SCAN and HSE06 were run again from r²SCAN's own ground state, which stops sooner, with less of that transfer, and those are the values here. Where a transfer is real, the first value may be the better one. PBEsol's correction for the images takes the new dipole too. At first r²SCAN gave 690.08 eV.", "doubt": "Its energy was slow to settle, probably as electrons drifted into a level that the hole pulls down. So every functional's value may include some or all of that transfer, and a measured line may be split, or lie higher. ", "binding_energy_eV": {"r²SCAN": 690.35, "HSE06": 690.47, "PBEsol": 690.29}, "shifts": [{"from": "free XeF2's F bonded to Xe", "eV": {"r²SCAN": -1.0, "HSE06": -0.75, "PBEsol": -1.17}, "initial-state_part_in_r²SCAN_eV": 1.0, "final-state_part_in_r²SCAN_eV": -2.0}], "in_r²SCAN": {"bader_charge_without_and_with_the_hole_e": [-0.56, 0.04], "species'_gain_of_bader_electrons_with_the_hole": 0.49, "correction_for_the_hole's_images_already_included_eV": 2.57}}, {"line": "Zr 3d5/2", "atom": "Zr4", "which_is": "surface Zr bonded to 6 O, and to F of the species", "atoms_like_it_with_itself": 1, "bond_lengths_ang": {"O": [2.07, 2.1, 2.11, 2.15, 2.25, 2.32], "species F": [2.29]}, "height_over_the_clean_face's_outermost_heavy_atom_ang": -1.1, "binding_energy_eV": {"r²SCAN": 187.04, "HSE06": 187.1, "PBEsol": 186.71}, "shifts": [{"from": "the substrate's own line", "eV": {"r²SCAN": 0.31, "HSE06": 0.34, "PBEsol": 0.29}, "initial-state_part_in_r²SCAN_eV": 0.26, "final-state_part_in_r²SCAN_eV": 0.05}], "in_r²SCAN": {"bader_charge_without_and_with_the_hole_e": [2.67, 2.71], "correction_for_the_hole's_images_already_included_eV": 2.17}}], "agreement_of_the_functionals": {"shifts_whose_sign_they_agree_on": 3, "shifts_whose_sign_they_disagree_on": 0, "their_mean_span": "0.25 eV, or 33% of the shifts' mean size"}, "clean_face's_top_atoms'_binding_energies_in_r²SCAN_eV": ["Zr bonded to 6 O, 1.4 Å deep: 186.75", "Zr bonded to 7 O, 1.4 Å deep: 186.50"], "structure": {"about": "In Å, with z along the outward normal. The atoms with lines are numbered, and the rest of the species and the slab's nearest atoms follow.", "cell_ang": [[11.97, 0.0, 0.0], [-4.981, 11.115, 0.0], [0.0, 0.0, 22.0]], "atoms": ["F1 0.00 0.00 0.00", "Xe2 -1.87 0.16 0.92", "F3 -3.57 0.36 1.87", "Zr4 -0.10 -0.09 -2.29", "O -0.06 -0.45 -4.33", "O 1.91 0.49 -2.36", "O -1.35 -1.68 -1.66", "O 1.13 -1.86 -2.15", "O -2.14 0.38 -3.12", "O -0.76 2.06 -1.72", "O -4.26 -0.72 -1.20", "Zr 3.06 -1.31 -2.64", "Zr -1.81 0.44 -5.23", "Zr -3.19 -1.56 -2.66", "Zr -0.17 -3.55 -2.11", "Zr -2.60 2.41 -2.65"]}, "run_times": ["the ground state of a slab in VASP, in PBEsol and then r²SCAN and then HSE06, with its answer to a field (111 atoms): 2,984 s on 16 vCPUs (AMD EPYC).", "a core hole of a slab in VASP, in PBEsol and then r²SCAN and then HSE06, 4 runs (111 atoms): 1,997 to 3,312 s each on 16 vCPUs (AMD EPYC, Intel Xeon).", "a core hole of a slab in VASP, in r²SCAN and then HSE06, 2 runs (111 atoms): 2,701 to 3,023 s each on 16 vCPUs (Intel Xeon)."]}